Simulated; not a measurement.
{"material": "A free film of rutile (P4₂/mnm) SnO2 with (100) faces, 6 layers of cations thick, in a 2×1 cell, at its crystal's own lattice, with 2 × (NH3 taken up) on each face of the cell", "series": ["A free film of rutile (P4₂/mnm) SnO2 with (100) faces, 6 layers of cations thick, in a 2×1 cell, at its crystal's own lattice, with both faces ended alike. What changes is the ending.", "A free film of rutile (P4₂/mnm) SnO2 with (100) faces, 6 layers of cations thick, in a 2×1 cell, at its crystal's own lattice, with n × (NH3 taken up) on each face of the cell. What changes is the number n."], "method": "Plane-wave PAW DFT in VASP 6.6.1, with static nuclei and a 600 eV cutoff, on a neutral periodic film of Sn12O24H12N4 with 14 Å of vacuum and a dipole correction. It was cut from the crystal's r²SCAN+rVV10 structure (indexed on a cell of 4.748, 4.748 and 3.201 Å at 90.0°, 90.0° and 90.0°), with a face of 6.401 × 4.748 Å at 90.0°. Energies are on a 2×3 k-mesh that is shifted off Γ. Levels are on a 3×4 one with Γ, which can miss a band's edge, and so are HSE06's energies, as differences from r²SCAN+rVV10's. One-shot HSE06 is HSE06's energy and levels on r²SCAN+rVV10's orbitals, without self-consistency. There is no vibrational energy, substrate or electrode. The learned potential PET-MAD, with an electrostatic term of ours, relaxed 727 arrangements of a face on 1 cut of the crystal, with the inside held, and then 46 whole films. With its steps, r²SCAN+rVV10 relaxed 5 structures, and this is the lowest that keeps the phase. The others ended +0.00, +0.00, +0.06 and +0.11 eV from it. No larger cell was searched, and no other phase unless the film fell into it. Its cations were cut only as they can be in the face's smallest cell. Every atom was free, with no symmetry. The other functionals' values are single points on that structure and on its crystal's. By our own marks, a film keeps its phase if at most a twentieth of its middle layers' bonds break, as few are new, and as vectors they lie within 0.35 Å of the crystal's on average. A bond that moves by over 1.2 Å counts as broken.", "known_errors": ["r²SCAN+rVV10's adsorption energies of water, with no vibrations, against 10 heats measured on oxides' powders: 39% off on average (our mark is 25%), and 10 are too large in size; the changes between them are 59% off (mark 50%), and 26 of 33 go the right way. This missed our marks.", "r²SCAN+rVV10's adsorption energies of water and ammonia, with no vibrations, against 6 from thermal desorption off single faces of TiO2 and MgO: 24% off on average (our mark is 25%), and 5 are too large in size; the changes between them are 40% off (mark 50%), and 6 of 6 go the right way. This met our marks.", "r²SCAN+rVV10's surface energies with water, against 7 measured on powders: 62% off on average (our mark is 25%), and 0 are too large in size; the changes between them are 92% off (mark 50%), and 13 of 17 go the right way. This missed our marks.", "The crystals' ionisation energies in HSE06, one-shot or self-consistent, against 9 from photoemission on oxides and GaN: 7% off on average (our mark is 10%), and 3 are too large in size; the changes between them are 71% off (mark 50%), and 24 of 27 go the right way. This missed our marks.", "A search with twice the effort, from another seed, found a lower form, by over 0.02 J/m², in 3 of 34 films with an ending or moved ions that keep their phase. The largest gain was 0.09 J/m², or 8% of their mean surface energy.", "The records give the forms so found, but a film with no such start may have missed as much.", "With hydrogen on the faces, the levels depend on which of several nearly tied arrangements is lowest. In 33 of our first 94 watered films with several forms, those within 0.1 eV of each other differed by over 0.5 eV in the vacuum's step, and by up to 1.9 eV, or 30% of an ionisation energy.", "In PBEsol, Quantum ESPRESSO's energies for each area differ from VASP's by 1.1% on average, in 82 of our bare films.", "On average over the 16 of our bare SnO2 films that had both, one-shot HSE06 differs from self-consistent HSE06 by 1.1% in the energy for each area, +0.05 eV (+0.6%) in the ionisation energy and +0.01 eV (+0.5%) in the gap."], "thickness_at_the_crystal's_density_nm": 1.42, "r²SCAN+rVV10_phase": "Of the 36 bonds that its middle has as cut, it has broken 0, and it has made 0 new. As vectors they lie 0.00 Å from the crystal's. The coordination there is 6.0. So it keeps its phase.", "energies": {"about": "The film's energy over that of its crystal and the gases, for the area of its two faces, so it's their mean. The cell takes up 4 NH3, as free molecules at 0 K.", "surface_energy_J_per_m2": {"r²SCAN+rVV10": 0.073, "r²SCAN": 0.054, "PBEsol": -0.119, "LDA": -0.347, "one-shot HSE06": 0.143}, "the_compound's_usual_phase": "rutile (P4₂/mnm)", "the_film's_energy_over_that_phase's_crystal_and_the_gases_meV_per_cation": {"r²SCAN+rVV10": 23.0, "r²SCAN": 17.1, "PBEsol": -37.5, "LDA": -109.9, "one-shot HSE06": 45.1}, "coverage": "6.58 × (NH3 taken up) per nm²", "energy_of_the_change_from_the_bare_film_eV": {"for": "each (NH3 taken up)", "r²SCAN+rVV10": -1.526, "r²SCAN": -1.326, "PBEsol": -1.315, "LDA": -1.787, "one-shot HSE06": -1.139, "methods_agree_on_the_sign": "yes"}}, "r²SCAN+rVV10_stress": {"about": "The film's stress beyond its crystal's, as the mean of its two faces. It's positive where a face would shrink, and x is along the cell's first axis.", "surface_stress_N_per_m": {"xx": 1.19, "yy": -0.4, "xy": 0.2}}, "levels_eV": {"the_top's_vacuum_over_the_bottom's": {"r²SCAN+rVV10": 0.02, "r²SCAN": 0.02, "PBEsol": 0.02, "LDA": 0.02}, "about_the_edges": "Against the vacuum beside each face. The film's own edges are its last filled and first empty levels, wherever in the film they lie. The crystal's edges are those of the bulk, placed by the mean potential at the middle layers' cations, so they leave out surface states and confinement.", "the_film's_own_edges": {"r²SCAN+rVV10": {"top": {"ionisation_energy": 4.96, "electron_affinity": 2.72}, "bottom": {"ionisation_energy": 4.93, "electron_affinity": 2.7}, "gap": 2.24}, "one-shot HSE06": {"top": {"ionisation_energy": 5.83, "electron_affinity": 2.52}, "bottom": {"ionisation_energy": 5.8, "electron_affinity": 2.5}, "gap": 3.31}}, "the_crystal's_edges": {"r²SCAN+rVV10": {"top": {"ionisation_energy": 4.89, "electron_affinity": 3.11}, "bottom": {"ionisation_energy": 4.86, "electron_affinity": 3.09}, "gap": 1.78}, "one-shot HSE06": {"top": {"ionisation_energy": 5.76, "electron_affinity": 2.89}, "bottom": {"ionisation_energy": 5.73, "electron_affinity": 2.87}, "gap": 2.87}}, "change_in_the_crystal's_ionisation_energy_from_the_bare_film_as_the_faces'_mean": {"r²SCAN+rVV10": -3.48, "one-shot HSE06": -3.48, "methods_agree_on_the_sign": "yes"}}, "r²SCAN+rVV10_structure": {"about": "Coordinations are Hoppe's effective ones, with their weighted bond lengths. An anion's charge is Bader's, with its hydrogens'. A face's anions are those down to 1.2 Å under its outer layer of cations.", "space_group_within_0.05_A": "P1", "its_cut_leaves_two_like_faces": true, "the_crystal": {"coordination": 6.0, "bond_A": 2.061, "bader_charge_e": 2.6, "anions": ["8 O on 3 cations at 2.06 Å, -1.30 e"]}, "layers_of_cations_from_the_top": {"coordination": [5.9, 6.0, 6.0, 6.0, 6.0, 5.9], "bond_A": [2.088, 2.061, 2.061, 2.061, 2.06, 2.088], "bader_charge_e": [2.52, 2.6, 2.6, 2.6, 2.6, 2.52]}, "spacings_between_them_A": [2.399, 2.376, 2.376, 2.374, 2.397], "their_changes_from_the_crystal's_percent": [1.1, 0.1, 0.1, 0.0, 1.0], "each_face's_anions_and_any_foreign_ones_inside": {"top": ["2 NH3 on 1 cation at 2.25 Å, +0.09 e", "2 O on 2 cations at 2.05 Å, -1.30 e", "2 O on 3 cations at 2.07 Å, -1.30 e"], "bottom": ["2 NH3 on 1 cation at 2.25 Å, +0.10 e", "2 O on 2 cations at 2.05 Å, -1.30 e", "2 O on 3 cations at 2.07 Å, -1.30 e"]}, "cell_A": [[6.401, 0.0, 0.0], [0.0, 4.748, 0.0], [0.0, 0.0, 30.8]], "fractional_positions": {"H": "0.7947 0.7621 0.7720; 0.3162 0.7428 0.7720; 0.1347 0.9497 0.7500; 0.6355 0.9740 0.7440; 0.3716 0.9912 0.7350; 0.8784 0.9887 0.7339; 0.1320 0.4877 0.2660; 0.6120 0.4943 0.2631; 0.8857 0.4830 0.2593; 0.3842 0.4140 0.2437; 0.5884 0.2226 0.2287; 0.0316 0.2722 0.2280", "N": "0.2663 0.8357 0.7442; 0.7631 0.8443 0.7423; 0.0116 0.3483 0.2585; 0.5196 0.3251 0.2538", "O": "0.5001 0.3198 0.7254; 0.0001 0.3207 0.7254; 0.5003 0.7025 0.6638; 0.0013 0.7027 0.6637; 0.7511 0.1936 0.6458; 0.2512 0.1939 0.6457; 0.7512 0.8046 0.5856; 0.2513 0.8049 0.5855; 0.5012 0.3050 0.5685; 0.0012 0.3051 0.5685; 0.0012 0.6927 0.5084; 0.5012 0.6927 0.5084; 0.7512 0.1926 0.4913; 0.2511 0.1927 0.4913; 0.2510 0.8045 0.4313; 0.7513 0.8044 0.4312; 0.5013 0.3045 0.4142; 0.0010 0.3037 0.4140; 0.5012 0.6933 0.3542; 0.0010 0.6928 0.3539; 0.2520 0.2021 0.3361; 0.7497 0.2015 0.3358; 0.2500 0.8203 0.2745; 0.7499 0.8177 0.2744", "Sn": "0.2495 0.4946 0.6935; 0.7500 0.4958 0.6934; 0.5012 0.9986 0.6156; 0.0013 0.9989 0.6155; 0.7512 0.4989 0.5384; 0.2512 0.4988 0.5384; 0.0011 0.9987 0.4613; 0.5012 0.9986 0.4613; 0.2512 0.4983 0.3842; 0.7511 0.4978 0.3841; 0.4991 0.9926 0.3064; 0.0004 0.9957 0.3063"}}, "run_times": ["a crystal's r²SCAN+rVV10 relaxation in VASP, with steps from PET-MAD (6 atoms): 398 s on 16 vCPUs (AMD EPYC).", "a search of the faces with the learned potential PET-MAD, 5 runs (18 to 52 atoms): 106 to 628 s each on 16 vCPUs (AMD EPYC, Intel Xeon).", "a film's r²SCAN+rVV10 relaxation in VASP, with steps from PET-MAD (18 atoms): 778 s on 16 vCPUs (AMD EPYC).", "a film's r²SCAN+rVV10 relaxation in VASP, with steps from PET-MAD, 7 runs (52 atoms): 653 to 2,457 s each on 32 vCPUs (AMD EPYC, Intel Xeon).", "relaxations with the learned potential PET-MAD (52 atoms): 35 s on 8 vCPUs (Intel Xeon).", "a film's single points in VASP, in r²SCAN+rVV10, r²SCAN, PBEsol and the LDA, with Bader's charges by critic2 (52 atoms): 1,255 s on 32 vCPUs (AMD EPYC).", "a film's one-shot HSE06 single point in VASP, after one in r²SCAN+rVV10, 2 runs (18 to 52 atoms): 584 to 1,737 s each on 16 vCPUs (AMD EPYC).", "a crystal's single points in VASP, in r²SCAN+rVV10, r²SCAN, PBEsol and the LDA, with Bader's charges by critic2, 2 runs (6 to 12 atoms): 265 to 323 s each on 16 vCPUs (AMD EPYC, Intel Xeon).", "a crystal's one-shot HSE06 single point in VASP, after one in r²SCAN+rVV10, 3 runs (6 to 12 atoms): 343 to 631 s each on 16 vCPUs (AMD EPYC).", "a film's single points in VASP, in r²SCAN+rVV10, r²SCAN, PBEsol and the LDA, with Bader's charges by critic2 (18 atoms): 473 s on 16 vCPUs (AMD EPYC).", "a crystal's single points in VASP, in r²SCAN+rVV10, r²SCAN, PBEsol and the LDA, with Bader's charges by critic2 (6 atoms): 162 s on 8 vCPUs (AMD EPYC).", "a molecule's r²SCAN+rVV10 relaxation in VASP, and its single points in the other functionals (4 atoms): 344 s on 16 vCPUs (Intel Xeon)."]}